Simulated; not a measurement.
{"formula": "CuMnO3F", "space_group": "Imma", "property": "relaxed structure and formation energy", "method": {"name": "r²SCAN+U (U = 1.7 eV on Mn)", "program": "dft", "known_error": "On oxides and halides with a U in our tests, it missed measured formation enthalpies by 0.03 eV per atom and volumes by 1% on average. Its competing phases and elements may have used any of our builds. Put on one zero, their energies agreed within 0.13 meV per atom in nine of ten, but about one magnetic run in fifty ended in another state."}, "notes": ["The hull is built from a list of measured and predicted phases of these elements, in the same method. Most of those were relaxed by a learned potential and then loosely by DFT, which in a few left the potential's cell as it was.", "The energies of the metals with a U, and of O₂, F₂ and Cl₂, each have a shift that is fitted to measured formation enthalpies.", "In our tests on fluorides of Cr and Co, the method favoured the metal's higher valence by about 0.2 eV per metal atom, which bears on the energy above the hull.", "A label such as O1 counts that element's sites, in the structure's order.", "The formation energy is relative to fcc Cu, Mn's fitted energy, O₂'s fitted energy and F₂'s fitted energy.", "Our list of phases has no other structure of this formula, so none was compared.", "r²SCAN binds monovalent Cu in oxides too weakly against divalent Cu and the metal, by about 0.1 eV for each Cu atom in our test against measurement. So it makes Cu₂O unstable against CuO and Cu, though the real one is stable.", "r²SCAN+U can choose the wrong magnetic order, or give one to a crystal that really has none."], "caution": "Some of these results are doubtful; see the notes after them.", "values": {"formation_energy_eV_per_atom": -1.433, "energy_above_hull_meV_per_atom": 93, "band_gap_eV": 0.0, "states_at_fermi_level_per_eV_per_atom": 0.04, "unenhanced_sommerfeld_coefficient_mJ_per_K2_per_mol_of_atoms": 0.1, "density_g_per_cm3": 5.38, "volume_Å3_per_atom": 9.55, "magnetic_order": "antiferromagnetic", "kind_of_order_is_decided_in_this_method": false, "net_moment_μB_per_formula_unit": 0.0, "dimensions_of_bonding": 3, "is_polar": false, "nearest_neighbours_Å": {"Cu–O": 1.84, "Mn–F": 1.84}, "neighbours": {"Cu": "4 O (2 at 1.84 and 2 at 1.86 Å) and 2 F at 2.14 Å [CuO₄F₂ octahedron, uneven bonds, angles 84 to 96°]", "Mn": "1 F at 1.84 Å and 5 O (4 at 1.89 and 1 at 1.92 Å) [MnFO₅ octahedron, angles 77 to 102°]", "O1": "2 Cu at 1.86 Å and 1 Mn at 1.92 Å", "O2": "1 Cu at 1.84 Å and 2 Mn at 1.89 Å", "F": "1 Mn at 1.84 Å and 2 Cu at 2.14 Å"}, "shortest_distances_of_other_pairs_Å": {"Cu–Cu": 2.94, "Mn–Mn": 2.96, "Cu–Mn": 3.36}, "lowest_mixture_of_other_formulas": [{"formula": "MnO2", "space_group": "P4_2/mnm", "share_of_atoms": 0.5, "formation_energy_eV_per_atom": -1.836, "structure_is_from": "the Materials Project"}, {"formula": "CuF2", "space_group": "P2_1/c", "share_of_atoms": 0.25, "formation_energy_eV_per_atom": -1.847, "structure_is_from": "the Materials Project"}, {"formula": "Cu3O4", "space_group": "P2_1/c", "share_of_atoms": 0.194, "formation_energy_eV_per_atom": -0.753, "structure_is_by_analogy": true}, {"formula": "O2", "share_of_atoms": 0.056}], "energy_above_that_mixture_meV_per_atom": 93}, "structure": {"cell": {"a": 5.889, "b": 6.035, "c": 6.447}, "sites": [["Cu", "4c", 0.25, 0.25, 0.25], ["Mn", "4e", 0, 0.25, 0.7242], ["O", "4e", 0, 0.25, 0.4268], ["O", "8g", 0.25, 0.5549, 0.25], ["F", "4e", 0, 0.25, 0.01]], "relaxed_in": "r²SCAN+U (U = 1.7 eV on Mn)", "before_relaxation": {"source": "a calculated one, made by putting other elements into a structure from the Materials Project or the Crystallography Open Database and relaxing it with the learned potential PET-OMat", "space_group": "Imma", "cell": {"a": 6.038, "b": 6.13, "c": 6.549}, "sites": [["Cu", "4c", 0.25, 0.25, 0.25], ["Mn", "4e", 0, 0.25, 0.7228], ["O", "4e", 0, 0.25, 0.4266], ["O", "8g", 0.25, 0.5547, 0.25], ["F", "4e", 0, 0.25, 0.013]]}}, "notes_on_the_results": {"notes": ["A learned potential took the relaxation's first steps, and DFT finished it. Its relaxation looked for no distortion of lower symmetry, except any that an order of spins or orbitals brings. A separate calculation of its harmonic phonons, in the same method, gave an imaginary mode. That may mean that the crystal would distort at 0 K, but in a metal or a magnet it can also be only an error of that calculation. These values are for the structure as given.", "The states at the Fermi level are averaged over about 0.1 eV. Its bands overlap so little that this average may be what gives it most of them, so they and the Sommerfeld coefficient are only rough.", "Through its 4 O and 2 F, Cu shares edges with 2 Cu, and corners with 8 Mn. Through its 5 O and 1 F, Mn shares edges with 2 Mn, and corners with 8 Cu.", "The magnetic order is undecided, since the lowest states are too close to rank with confidence.", "Occupations of the d shells' natural orbitals, out of 1 for each spin, with U = 1.7 eV on Mn: Mn, majority 0.99, 0.98 × 2, 0.49, 0.45 and minority 0.32, 0.30, 0.16 × 2, 0.08.", "The electrons with a U may settle in several states, and this is the lowest that a search found in this cell.", "Any gap is under 0.05 eV, as the valence and conduction bands touch or nearly do. They are at most 0.04 eV apart.", "The crystal comes out as a metal with its U, which suits insulators: a U favours moments, and an order of charges or orbitals that would open a gap can be missed."]}, "run_times": {"relaxation_and_ground_state": ["r²SCAN+U single point, 17 runs: from 11 s (12 atoms, 72 k-points, spin-polarised) to 16 s (12 atoms, 256 k-points, spin-polarised, light settings) on 4 vCPUs (AMD EPYC), summing to 3.7 min.", "r²SCAN+U single point, 15 runs (spin-polarised): from 9 s (24 atoms, 128 k-points, light settings) to 36 s (24 atoms, 384 k-points) on 16 vCPUs, summing to 3.9 min.", "r²SCAN+U search for the lowest filling of the orbitals, 2 runs (spin-polarised, light settings): 9 s (12 atoms, 3×3×3 k-mesh) and 11 s (24 atoms, 16 k-points) on 4 vCPUs (AMD EPYC).", "r²SCAN+U relaxation, 2 runs (spin-polarised): 16 s (12 atoms, 7×7×7 k-mesh, 6 steps) and 59 s (24 atoms, 180 k-points, 5 steps) on 16 vCPUs.", "r²SCAN+U single point with band energies, 4 runs (24 atoms, 384 k-points, spin-polarised): from 18 s (bands at 17 k-points) to 75 s (bands at 299 k-points) on 16 vCPUs (AMD EPYC), summing to 2.6 min.", "Together these used 2.3 vCPU-hours."]}}